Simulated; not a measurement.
{"material": "ZrO2 with Ti on 9.38% of the cation sites, stress-free", "series": ["Fluorite oxides with 3 Ti on cation sites, in a cell of 32 formula units, stress-free: the host changes", "ZrO2 with 3 X on cation sites, in a cell of 32 formula units, stress-free: the element X changes", "ZrO2 with n Ti on cation sites, in a cell of 32 formula units, stress-free: the number n changes"], "method": "Plane-wave PAW DFT in our DFT code, with static nuclei, in a neutral periodic cell of 32 formula units, Zr29Ti3O64. Structures were searched with the learned potential PET-MAD, which also proposed the steps, and relaxed on r²SCAN+rVV10's forces at the k-point (¼, ¼, ¼). Values in r²SCAN, PBEsol and LDA are each relaxed again in that functional, on its own lattice, and HSE06's are single points on the r²SCAN+rVV10 structures. Energies, gaps and charges are taken on four k-points that include Γ, after a search for lower electronic states, which also tries spin in the main method, and in the others if the gap is narrow. A gap is between the last filled and the first empty level there, a defect's included. The smooth cutoff is centred at 570 eV, or 510 eV in HSE06. The cell's edges are free and its angles held. The polar phase's long axis is a, its polar and spacer layers alternate along b, and its polar axis is c. Space groups are those of the pure oxides. The starting state was tested for a plateau by relaxing its atoms further, towards 0.001 eV/Å, and then its cell if they moved, and any fall of over 0.5 meV per formula unit was kept. The reversed states and any minimum on a route weren't tested so. The cations are in one fixed quasi-random arrangement. Coordinations are Hoppe's effective ones, with their weighted bond lengths. The dopants' and vacancies' sites aren't searched again in the reversed state, so it can differ in energy. Uniform reversal is a climbing elastic band on which the rows of anions along c are held in step, as is the ions' net shift along a and b. The atoms are otherwise free. A barrier is its top over the starting state. That top wasn't tested for a second unstable direction, so a lower way may lie beside it. The polarisation is half the charge that a reversal moves along c, by Berry phases. Those phases, and the images' and the reversed state's energies, are at (¼, ¼, ¼). The steepest slope is the field along c at which the band's own path would run downhill throughout. Nothing is relaxed in a field, so it only estimates the intrinsic coercive field. Real films switch by nuclei and moving walls, at lower fields. The free path holds no atoms, and its barrier depends on the cell's size. It was searched with PET-MAD, on which its way between the saddles rests. The other methods have only the saddle that is highest in the main one.", "known_errors": ["The checks against measurements give mean differences, for r²SCAN+rVV10 unless another method is named. Our marks were set beforehand. A value's is in brackets, and changes between compositions or stresses have to be within 50% of their size, with 80% going the right way.", "The polarisation by the tetragonal route, against spontaneous ones inferred from Y-doped HfO2 films: 12% off on 3 values (mark 20%). This met our marks.", "That polarisation, against √3 times the remanent one of (111) HfO2 films with Ce, Y or Zr: 2.1 times as large on 5 values (mark 20%); the changes are 46% off; 2 of 2 go the right way. This missed our marks. A remanent value counts only the part of a film that is polar and switches.", "The steepest slope of a uniform reversal's energy against its polarisation, on the route where it's least, against the coercive fields along c of (111) HfO2 films with Ce, Y or Zr: 7.7 times as large on 5 values (mark 50%). This missed our marks. Films switch by nuclei and moving walls.", "Barriers have no measured values. Other dopants weren't checked, nor the effects of vacancies or strain.", "VASP's r²SCAN+rVV10 differs by 4% on 22 barriers (of 74 meV per formula unit on average).", "In undoped crystals, on 24 barriers (of 106 meV per formula unit on average), the differences from the RPA are 5% for r²SCAN+rVV10, 7% for r²SCAN, 5% for PBEsol, 9% for LDA and 12% for HSE06.", "The free path is searched twice, the second time harder, and the lower sound one is kept. ", "Our DFT code warns that the Berry phases' mesh is coarse, but 2×2×4 k-points changed 15 polarisations by 0.3% at most.", "Another quasi-random arrangement of the dopants changed 48 uniform barriers by 11% on average, and 37 meV per formula unit at most."], "doubts": ["Some of these results are doubtful; see the notes after them."], "starting_state": {"r²SCAN+rVV10": {"a_b_c_A": [5.275, 5.03, 5.065], "volume_per_cation_site_A3": 33.6, "by_element": {"Ti": {"coordination": 5.5, "bond_A": 1.981, "bader_charge_e": 2.35}, "Zr": {"coordination": 6.6, "bond_A": 2.14, "bader_charge_e": 2.69}, "O": {"coordination": 3.3, "bond_A": 2.121, "bader_charge_e": -1.33}}, "mean_anion_shifts_from_fluorite_A": {"tetragonal_along_a": 0.375, "polar_along_c": 0.259, "antipolar_along_c": 0.269}}, "gap_eV": {"r²SCAN+rVV10": 3.45, "HSE06": 4.72}}, "uniform_reversal": {"by the tetragonal structure": {"motion": "The threefold oxygens go back through their fluorite sites, and the same layers end polar.", "barrier_meV_per_formula_unit": {"r²SCAN+rVV10": 33.8, "r²SCAN": 32.7, "PBEsol": 34.1, "LDA": 34.4, "HSE06": 33.1}, "polarisation_uC_per_cm2": {"r²SCAN+rVV10": 49.9, "r²SCAN": 46.0, "PBEsol": 51.6, "LDA": 56.2}, "steepest_slope_as_a_field_there_and_back_MV_per_cm": {"r²SCAN+rVV10": [7.0, 9.4], "r²SCAN": [6.5, 9.2], "PBEsol": [7.0, 9.6], "LDA": [8.7, 9.9]}, "reversed_state's_energy_meV_per_formula_unit": {"r²SCAN+rVV10": 4.6, "r²SCAN": 6.2, "PBEsol": 3.8, "LDA": 2.8}, "r²SCAN+rVV10": {"tetragonal_minimum": "yes", "anions'_mean_travel_against_the_cations_A": 0.534, "effective_charge_of_an_anion_over_that_travel_e": -1.96, "images": {"charge_switched_uC_per_cm2": [0.0, 7.3, 14.8, 24.9, 30.2, 38.6, 49.2, 60.1, 69.3, 76.4, 85.2, 92.4, 99.9], "energy_meV_per_formula_unit": [0.0, 4.5, 14.6, 21.8, 20.2, 13.7, 8.8, 16.7, 29.6, 34.0, 25.3, 11.6, 4.6], "largest_force_left_eV_per_A": 0.03}}, "top": {"r²SCAN+rVV10": {"a_b_c_A": [5.253, 5.062, 5.071], "volume_per_cation_site_A3": 33.71, "by_element": {"Ti": {"coordination": 4.4, "bond_A": 1.917, "bader_charge_e": 2.34}, "Zr": {"coordination": 6.3, "bond_A": 2.131, "bader_charge_e": 2.69}, "O": {"coordination": 3.0, "bond_A": 2.107, "bader_charge_e": -1.33}}, "mean_anion_shifts_from_fluorite_A": {"tetragonal_along_a": 0.338, "polar_along_c": -0.144, "antipolar_along_c": -0.112}}, "gap_eV": {"r²SCAN+rVV10": 3.55, "HSE06": 4.82}}}, "with the layers changing roles": {"motion": "The spacer layers turn polar as the polar ones turn into spacers. Halfway is the Pbcn structure, or the tetragonal one where the antipolar shift vanishes.", "barrier_meV_per_formula_unit": {"r²SCAN+rVV10": 70.6, "r²SCAN": 44.5, "PBEsol": 72.7, "HSE06": 27.7}, "HSE06_along_the_band": {"about": "The r²SCAN+rVV10 top is image 6, where the start is 0. HSE06 was run on each inner image whose r²SCAN+rVV10 energy over the start is positive and exceeds 80% of HSE06's at that top, and its highest counts as its top. Its own path wasn't relaxed.", "energy_by_image_meV_per_formula_unit": {"2": 15.4, "3": 26.6, "4": 27.5, "5": 22.4, "6": 16.0, "7": 22.6, "8": 27.7, "9": 26.7, "10": 15.6}}, "another_way": "In r²SCAN+rVV10 this band keeps an antipolar shift halfway, as the Pbcn structure does. A second band to the same state, begun by the tetragonal structure, has a barrier of 28.8 meV per formula unit. So this route's other values aren't for the lowest way to that state. It's also under the other routes' barriers to reversal.", "polarisation_uC_per_cm2": {"r²SCAN+rVV10": 48.4, "r²SCAN": 44.3, "PBEsol": 50.3, "LDA": 55.6}, "steepest_slope_as_a_field_there_and_back_MV_per_cm": {"r²SCAN+rVV10": [11.5, 11.5], "r²SCAN": [8.9, 9.0], "PBEsol": [11.8, 11.8]}, "reversed_state's_energy_meV_per_formula_unit": {"r²SCAN+rVV10": 0.2, "r²SCAN": 0.1, "PBEsol": 0.2, "LDA": 0.1}, "no_field": "In LDA the band takes another way, or is too irregular for one.", "antipolar_shift_near_halfway_A": {"r²SCAN+rVV10": 0.34, "r²SCAN": 0.36, "PBEsol": 0.34, "LDA": 0.02}, "r²SCAN+rVV10": {"anions'_mean_travel_against_the_cations_A": 0.519, "effective_charge_of_an_anion_over_that_travel_e": -1.96, "images": {"charge_switched_uC_per_cm2": [0.0, 10.1, 21.6, 31.5, 39.2, 45.7, 48.4, 51.1, 57.6, 65.3, 75.1, 86.7, 96.8], "energy_meV_per_formula_unit": [0.0, 8.9, 32.3, 54.9, 66.5, 69.9, 70.8, 69.9, 66.5, 54.9, 32.5, 8.9, 0.2], "largest_force_left_eV_per_A": 0.03}}, "top": {"r²SCAN+rVV10": {"a_b_c_A": [5.605, 4.982, 5.152], "volume_per_cation_site_A3": 35.97, "by_element": {"Ti": {"coordination": 5.5, "bond_A": 1.956, "bader_charge_e": 2.37}, "Zr": {"coordination": 5.7, "bond_A": 2.093, "bader_charge_e": 2.7}, "O": {"coordination": 2.8, "bond_A": 2.076, "bader_charge_e": -1.33}}, "mean_anion_shifts_from_fluorite_A": {"tetragonal_along_a": 0.534, "polar_along_c": 0.0, "antipolar_along_c": 0.337}}, "gap_eV": {"r²SCAN+rVV10": 3.93, "HSE06": 5.23}}}, "across the cation planes": {"motion": "The threefold oxygens go on through a plane of cations, by the Pbcm structure. That moves charge the opposite way to the other two routes.", "barrier_meV_per_formula_unit": {"r²SCAN+rVV10": 114.9, "r²SCAN": 130.8, "PBEsol": 117.5, "LDA": 111.3, "HSE06": 150.0}, "polarisation_uC_per_cm2": {"r²SCAN+rVV10": 72.3, "r²SCAN": 75.6, "PBEsol": 71.1, "LDA": 68.1}, "steepest_slope_as_a_field_there_and_back_MV_per_cm": {"r²SCAN+rVV10": [12.0, 12.1], "r²SCAN": [12.6, 12.8], "PBEsol": [12.6, 12.8], "LDA": [13.3, 13.4]}, "reversed_state's_energy_meV_per_formula_unit": {"r²SCAN+rVV10": 0.4, "r²SCAN": 0.3, "PBEsol": 0.4, "LDA": 0.3}, "r²SCAN+rVV10": {"anions'_mean_travel_against_the_cations_A": 0.747, "effective_charge_of_an_anion_over_that_travel_e": -2.03, "images": {"charge_switched_uC_per_cm2": [0.0, 10.2, 22.2, 35.8, 52.7, 71.9, 92.0, 109.0, 122.5, 134.4, 144.7], "energy_meV_per_formula_unit": [0.0, 7.5, 31.3, 64.9, 98.2, 114.9, 97.8, 64.7, 31.1, 7.7, 0.4], "largest_force_left_eV_per_A": 0.04}}, "top": {"r²SCAN+rVV10": {"a_b_c_A": [5.268, 4.964, 4.994], "volume_per_cation_site_A3": 32.65, "by_element": {"Ti": {"coordination": 5.4, "bond_A": 1.977, "bader_charge_e": 2.33}, "Zr": {"coordination": 6.2, "bond_A": 2.128, "bader_charge_e": 2.68}, "O": {"coordination": 3.0, "bond_A": 2.097, "bader_charge_e": -1.32}}, "mean_anion_shifts_from_fluorite_A": {"tetragonal_along_a": 0.365, "polar_along_c": 0.622, "antipolar_along_c": 0.622}}, "gap_eV": {"r²SCAN+rVV10": 3.46, "HSE06": 4.69}}}}, "easiest_uniform_route": {"r²SCAN+rVV10": "with the layers changing roles", "note": "r²SCAN+rVV10 counts the second band with the layers changing roles. The other methods have only the first bands."}, "lowest_free_path_found": {"search": "PET-MAD relaxed 14 paths, towards 3 reversed states. The one that was kept, by its r²SCAN+rVV10 top, began as the route with the layers changing roles, taken as a moving front. It has 2 high summits in PET-MAD, of which r²SCAN+rVV10 refined 1. No path began from the second, lower band with the layers changing roles, which might have led to a lower one.", "barrier_meV_per_formula_unit": {"r²SCAN+rVV10": 18.5, "r²SCAN": 16.6, "PBEsol": 20.6, "LDA": 21.6, "HSE06": 15.4}, "r²SCAN+rVV10": {"barrier_eV_per_cell": 0.59, "barrier_over_the_lowest_uniform_one": 0.64, "rows_of_oxygen_at_the_top": {"under a fifth of the way": 7, "on their way": 8, "over four fifths of the way": 1}}, "top": {"r²SCAN+rVV10": {"a_b_c_A": [5.263, 5.053, 5.078], "volume_per_cation_site_A3": 33.76, "by_element": {"Ti": {"coordination": 5.0, "bond_A": 1.932, "bader_charge_e": 2.35}, "Zr": {"coordination": 6.3, "bond_A": 2.132, "bader_charge_e": 2.69}, "O": {"coordination": 3.0, "bond_A": 2.107, "bader_charge_e": -1.33}}, "mean_anion_shifts_from_fluorite_A": {"tetragonal_along_a": 0.343, "polar_along_c": 0.116, "antipolar_along_c": 0.127}}, "gap_eV": {"r²SCAN+rVV10": 3.73, "HSE06": 5.02}}}, "changes": {"from": "ZrO2, stress-free", "the barrier to uniform reversal by the tetragonal structure, in meV per formula unit": {"r²SCAN+rVV10": -8.4, "r²SCAN": -8.1, "PBEsol": -7.4, "LDA": -4.6, "HSE06": -8.0, "methods_agree_on_the_sign": "yes"}, "the barrier to uniform reversal with the layers changing roles, in meV per formula unit": {"r²SCAN+rVV10": -38.5, "r²SCAN": -34.7, "PBEsol": -35.3, "HSE06": -31.8, "methods_agree_on_the_sign": "yes among these, but there is no value in LDA", "note": "The other case's record lists a doubt on this."}, "the barrier to uniform reversal across the cation planes, in meV per formula unit": {"r²SCAN+rVV10": -14.2, "r²SCAN": -11.6, "PBEsol": -17.3, "LDA": -19.4, "HSE06": -13.8, "methods_agree_on_the_sign": "yes"}, "the barrier on the lowest free path found, in meV per formula unit": {"r²SCAN+rVV10": -23.7, "r²SCAN": -24.2, "PBEsol": -21.0, "LDA": -16.7, "HSE06": -25.5, "methods_agree_on_the_sign": "yes", "note": "The two paths lead to different reversed states, by different routes, which the methods can rank differently. The two paths differ in kind, as only one has its rows in step at its top."}, "the polarisation that reverses by the tetragonal structure, in μC/cm²": {"r²SCAN+rVV10": -3.8, "r²SCAN": -5.7, "PBEsol": -2.9, "LDA": -0.2, "methods_agree_on_the_sign": "too close to tell"}, "the polarisation that reverses across the cation planes, in μC/cm²": {"r²SCAN+rVV10": 5.8, "r²SCAN": 7.8, "PBEsol": 4.9, "LDA": 2.0, "methods_agree_on_the_sign": "yes"}}, "r²SCAN+rVV10_structure_at_the_top_by_the_tetragonal_structure": {"cell_A": [[10.506, 0.0, 0.0], [0.0, 10.124, 0.0], [0.0, 0.0, 10.142]], "fractional_positions": {"Ti": "0.9909 0.0003 0.0257; 0.2519 0.5086 0.2777; 0.4900 0.4983 0.5270", "Zr": "0.9953 0.0075 0.5240; 0.0041 0.2434 0.2669; 0.0087 0.2410 0.7813; 0.9902 0.5030 0.0257; 0.9938 0.5051 0.5257; 0.0034 0.7517 0.2731; 0.0105 0.7514 0.7781; 0.2598 0.0110 0.2753; 0.2598 0.0032 0.7776; 0.2462 0.2527 0.0330; 0.2435 0.2529 0.5274; 0.2538 0.5008 0.7767; 0.2441 0.7452 0.0246; 0.2401 0.7464 0.5186; 0.4900 0.0050 0.0278; 0.4889 0.0034 0.5284; 0.5105 0.2489 0.2832; 0.5032 0.2537 0.7755; 0.4914 0.5086 0.0281; 0.5078 0.7392 0.2816; 0.5080 0.7444 0.7705; 0.7546 0.9986 0.2760; 0.7549 0.0073 0.7769; 0.7363 0.2457 0.0235; 0.7453 0.2457 0.5253; 0.7597 0.5012 0.2782; 0.7603 0.5087 0.7756; 0.7394 0.7470 0.0296; 0.7470 0.7494 0.5314", "O": "0.1469 0.1206 0.1501; 0.1056 0.1276 0.3985; 0.1465 0.1178 0.6493; 0.0968 0.1022 0.9040; 0.0835 0.3583 0.1221; 0.1719 0.3791 0.3767; 0.0866 0.3610 0.6286; 0.1626 0.3530 0.8770; 0.1499 0.6166 0.1582; 0.0964 0.6287 0.4029; 0.1493 0.6179 0.6497; 0.1045 0.6144 0.9029; 0.0772 0.8628 0.1087; 0.1602 0.8669 0.3674; 0.0849 0.8584 0.6185; 0.1734 0.8473 0.8618; 0.3967 0.1420 0.1520; 0.3559 0.1375 0.4023; 0.3948 0.1324 0.6525; 0.3496 0.1346 0.9026; 0.3292 0.4044 0.1445; 0.4204 0.3920 0.3948; 0.3410 0.3844 0.6397; 0.4066 0.3864 0.8918; 0.3987 0.6504 0.1347; 0.3422 0.6325 0.3795; 0.4022 0.6293 0.6311; 0.3544 0.6355 0.8879; 0.3261 0.9033 0.1164; 0.4120 0.8889 0.3754; 0.3359 0.8877 0.6244; 0.4199 0.8940 0.8718; 0.6459 0.1175 0.1520; 0.6047 0.1106 0.4025; 0.6444 0.1276 0.6542; 0.5988 0.1215 0.9015; 0.5798 0.3596 0.1250; 0.6728 0.3475 0.3665; 0.5813 0.3724 0.6189; 0.6613 0.3628 0.8717; 0.6446 0.6156 0.1531; 0.5944 0.6007 0.4065; 0.6503 0.6269 0.6544; 0.6036 0.6181 0.8997; 0.5831 0.8616 0.1313; 0.6632 0.8500 0.3762; 0.5908 0.8686 0.6299; 0.6670 0.8622 0.8797; 0.8996 0.1232 0.1381; 0.8543 0.1346 0.3914; 0.8964 0.1386 0.6425; 0.8496 0.1440 0.8906; 0.8347 0.3852 0.1254; 0.9208 0.3929 0.3716; 0.8309 0.3980 0.6187; 0.9156 0.3968 0.8700; 0.8952 0.6290 0.1518; 0.8495 0.6338 0.4008; 0.8999 0.6357 0.6512; 0.8551 0.6410 0.9007; 0.8375 0.8838 0.1330; 0.9099 0.8898 0.3826; 0.8405 0.8922 0.6350; 0.9215 0.9018 0.8847"}}, "notes_on_the_results": {"doubts": ["In LDA the band with the layers changing roles settled on another way than in r²SCAN+rVV10, so its top (34.1 meV per formula unit) isn't counted as this route's barrier.", "In r²SCAN+rVV10 the band with the layers changing roles turns sharply at its highest image, which thus wasn't climbing when the band ended. So that barrier is only that image's height, and may be no saddle's."]}, "run_times": ["tighter r²SCAN+rVV10 relaxations of the phases in our DFT code, 12 runs (96 atoms): 70 to 121 s each on 8 vCPUs (Intel Xeon).", "one route's r²SCAN+rVV10 relaxations and elastic bands in our DFT code, with starts and steps from PET-MAD, 3 runs (96 atoms): 730 to 982 s each on 4 vCPUs (AMD EPYC).", "a search for paths with PET-MAD, and its r²SCAN+rVV10 saddles in our DFT code (96 atoms): 924 s on 8 vCPUs (AMD EPYC).", "a search for paths with PET-MAD, and its r²SCAN+rVV10 saddles in our DFT code (96 atoms): 940 s on 16 vCPUs (AMD EPYC).", "r²SCAN+rVV10 single points in our DFT code, with a search for lower electronic states and Bader charges (96 atoms): 958 s on 8 vCPUs (AMD EPYC).", "the phases, bands and saddle relaxed again in r²SCAN, in our DFT code, with steps from PET-MAD (96 atoms): 1,926 s on 4 vCPUs (AMD EPYC).", "tighter r²SCAN relaxations of the phases in our DFT code (96 atoms): 435 s on 8 vCPUs (Intel Xeon).", "r²SCAN single points in our DFT code, with a search for lower electronic states (96 atoms): 267 s on 16 vCPUs (AMD EPYC).", "the phases, bands and saddle relaxed again in PBEsol, in our DFT code, with steps from PET-MAD (96 atoms): 978 s on 4 vCPUs (AMD EPYC).", "tighter PBEsol relaxations of the phases in our DFT code (96 atoms): 349 s on 8 vCPUs (Intel Xeon).", "PBEsol single points in our DFT code, with a search for lower electronic states (96 atoms): 122 s on 8 vCPUs (AMD EPYC).", "the phases, bands and saddle relaxed again in LDA, in our DFT code, with steps from PET-MAD (96 atoms): 1,893 s on 4 vCPUs (AMD EPYC).", "tighter LDA relaxations of the phases in our DFT code (96 atoms): 251 s on 8 vCPUs (Intel Xeon).", "LDA single points in our DFT code, with a search for lower electronic states (96 atoms): 58 s on 16 vCPUs (AMD EPYC).", "HSE06 single points in our DFT code, with a search for lower electronic states (96 atoms): 56 s on one H200.", "r²SCAN+rVV10 single points in our DFT code, with a search for lower electronic states and Berry phases (96 atoms): 1,154 s on 8 vCPUs (AMD EPYC).", "r²SCAN single points in our DFT code, with a search for lower electronic states and Berry phases (96 atoms): 896 s on 16 vCPUs (AMD EPYC).", "PBEsol single points in our DFT code, with a search for lower electronic states and Berry phases (96 atoms): 239 s on 16 vCPUs (AMD EPYC).", "LDA single points in our DFT code, with a search for lower electronic states and Berry phases (96 atoms): 230 s on 16 vCPUs (AMD EPYC).", "r²SCAN+rVV10 single points in our DFT code, with a search for lower electronic states, 2 runs (96 atoms): 118 to 153 s each on 8 vCPUs (AMD EPYC).", "one route's r²SCAN+rVV10 relaxations and elastic bands in our DFT code, with starts and steps from PET-MAD (96 atoms): 787 s on 8 vCPUs (Intel Xeon).", "r²SCAN+rVV10 single points in our DFT code, with a search for lower electronic states (96 atoms): 216 s on 16 vCPUs (Intel Xeon).", "HSE06 single points in our DFT code, with a search for lower electronic states (96 atoms): 68 s on one H100."]}